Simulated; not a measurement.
{"formula": "CoGa2S4", "space_group": "I-4", "property": "band gap", "method": {"name": "HSE06, without phonons or spin–orbit coupling", "program": "dft", "known_error": "In our tests on 44 magnetic insulators of 3d metals, HSE06 missed the measured gap, mostly an edge of absorption, by 0.7 eV on average, and was usually too wide."}, "notes": ["Whether the gap is direct is judged in the zone of the magnetic cell, which is twice as large as the crystal's primitive cell and folds its bands.", "HSE06 can open a false gap in a magnetic chalcogenide, pnictide or intermetallic compound of V, Cr, Fe, Co or Ni that is really a metal, or make a real gap far too wide: in one of our tests three times the measured one.", "Excitations within a partly filled d shell can absorb light far below this gap.", "The remaining notes are on the crystal's structure and ground state.", "r²SCAN can choose the wrong magnetic order, or give one to a crystal that really has none."], "values": {"band_gap_eV": 3.1, "gap_type": "indirect", "least_direct_gap_eV": 3.26}, "structure": {"cell": {"a": 5.275, "c": 10.403}, "sites": [["Co", "2a", 0, 0, 0], ["Ga", "2b", 0, 0, 0.5], ["Ga", "2c", 0, 0.5, 0.25], ["S", "8g", 0.2452, 0.2546, 0.872]], "relaxed_in": "r²SCAN", "starting_structure": "a calculated one from the Materials Project"}, "ground_state": {"method": "r²SCAN", "program": "dft", "energy_above_hull_meV_per_atom": 0, "band_gap_eV": 1.6, "magnetic_order": "antiferromagnetic"}, "run_times": {"this_property": ["HSE06 single point with band energies (14 atoms, 32 k-points, bands at 7 k-points, spin-polarised): 6.1 min on 16 vCPUs (AMD EPYC)."]}}